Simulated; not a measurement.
{"formula": "K3LuV2O8", "space_group": "P-3m1", "property": "elastic stiffness", "method": {"name": "r²SCAN, from the stresses under strains of about 1% with the atoms relaxed, at 0 K", "program": "dft", "known_error": "In our tests of r²SCAN on semiconductors and insulators without moments, the bulk modulus was typically 6% from the measured one (167 crystals), and the shear modulus 4%, mostly too high (57)."}, "notes": ["The constants are the independent ones, in Voigt's notation, with x along a and y in the plane of a and b.", "The first three moduli are a polycrystal's, as Hill's means of Reuss's and Voigt's bounds, and they give the sound speeds and the Debye temperature. The hydrostatic bulk modulus is a single crystal's, in the limit of zero pressure. The minimum conductivity is Cahill's estimate of what vibrations alone would carry in the same solid fully disordered, at high temperature, and isn't the crystal's.", "An elastically stable crystal can still have unstable vibrations.", "The remaining notes are on the crystal's structure and ground state.", "In a chromate or an alkali metal's vanadate, the gap in r²SCAN can be too wide, as four were by 15 to 23% in our tests."], "caution": "Some of these results are doubtful; see the notes after them.", "values": {"bulk_modulus_GPa": 51.8, "shear_modulus_GPa": 29.2, "young_modulus_GPa": 73.7, "poisson_ratio": 0.26, "elastically_stable": true, "elastic_constants_GPa": {"C11": 126, "C12": 33.1, "C13": 18.7, "C33": 84.8, "C44": 16.1, "C14": -6.6}, "density_g_per_cm3": 3.89, "hydrostatic_bulk_modulus_GPa": 50.4, "bulk_modulus_bounds_GPa": [50.4, 53.2], "shear_modulus_bounds_GPa": [24.8, 33.6], "universal_anisotropy_index": 1.8, "bulk_over_shear_modulus": 1.77, "young_moduli_along_x_y_z_GPa": [111, 111, 80.4], "linear_compressibilities_along_x_y_z_per_TPa": [5.15, 5.15, 9.52], "longitudinal_sound_speed_km_per_s": 4.83, "transverse_sound_speed_km_per_s": 2.74, "mean_sound_speed_km_per_s": 3.05, "debye_temperature_K": 360, "minimum_lattice_thermal_conductivity_W_per_m_K": 0.91}, "structure": {"cell": {"a": 5.866, "c": 7.486}, "sites": [["K", "1a", 0, 0, 0], ["K", "2d", "1/3", "2/3", 0.3179], ["Lu", "1b", 0, 0, 0.5], ["V", "2d", "1/3", "2/3", 0.7573], ["O", "2d", "1/3", "2/3", 0.9769], ["O", "6i", 0.1736, 0.8264, 0.6752]], "relaxed_in": "r²SCAN", "starting_structure": "a measured one from the Crystallography Open Database"}, "ground_state": {"method": "r²SCAN", "program": "dft", "energy_above_hull_meV_per_atom": 0, "magnetic_order": "none"}, "notes_on_the_results": {"notes": ["The crystal is so anisotropic that its polycrystal's shear modulus, and what follows from that, is only a rough guide."]}, "run_times": {"this_property": ["r²SCAN relaxation in a fixed cell for the elastic constants, 5 runs (14 atoms, 100 k-points): from 7 s (2 steps) to 20 s (7 steps) on 16 vCPUs (AMD EPYC), summing to 76 s."]}}